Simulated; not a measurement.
{"formula": "La3CrS6", "space_group": "Pnnm", "property": "refractive index and optical absorption", "method": {"name": "r²SCAN by independent particles, moved to HSE06's gap, without excitons, local fields, phonons or spin–orbit coupling", "program": "dft", "known_error": "We have no test on magnets, and in our tests on 54 other crystals with direct gaps over 1.2 eV, it missed the refractive index measured below the gap by 3% on average."}, "notes": ["In a magnet one shift for all transitions is crude, and those within an ion's own shell, which colour many such crystals, are missing. r²SCAN misplaces the f levels of La, so the transitions from or to them are unreliable.", "HSE06 can open a false gap in a magnetic chalcogenide, pnictide or intermetallic compound of V, Cr, Fe, Co or Ni that is really a metal, or make a real gap far too wide: in one of our tests three times the measured one.", "The onsets share the error of HSE06's gap. In our tests on 44 magnetic insulators of 3d metals, HSE06 missed the measured gap, mostly an edge of absorption, by 0.7 eV on average, and was usually too wide.", "The remaining notes are on the crystal's structure and ground state.", "r²SCAN can choose the wrong magnetic order, or give one to a crystal that really has none."], "caution": "Some of these results are doubtful; see the notes after them.", "values": {"refractive_index_at_long_wavelengths": 2.76, "electronic_permittivity": 7.62, "refractive_index_at_589_nm": 3.13, "refractive_index_at_589_nm_by_polarisation": {"along a": 3.06, "along b": 3.04, "along c": 3.27}, "birefringence_at_long_wavelengths": 0.071, "birefringence_at_589_nm": 0.226, "abbe_number": null, "onset_of_direct_absorption_at_1_per_μm_eV": 1.8, "onset_above_band_gap_eV": 0.72, "onset_of_direct_absorption_at_10_per_μm_eV": 2.53, "direct_absorption_at_589_nm_per_μm": 4.5, "efficiency_of_an_ideal_solar_cell_0.5_μm_thick_by_direct_absorption_percent": 14.1}, "structure": {"cell": {"a": 13.889, "b": 16.445, "c": 3.97}, "sites": [["La", "4g", 0.2395, 0.0967, 0], ["La", "4g", 0.3223, 0.8526, 0], ["La", "4g", 0.4468, 0.2848, 0], ["Cr", "2a", 0, 0, 0], ["Cr", "2c", 0, 0.5, 0], ["S", "4g", 0.0989, 0.2449, 0], ["S", "4g", 0.1245, 0.902, 0], ["S", "4g", 0.1738, 0.4813, 0], ["S", "4g", 0.189, 0.7109, 0], ["S", "4g", 0.4221, 0.5704, 0], ["S", "4g", 0.4763, 0.0946, 0]], "relaxed_in": "r²SCAN", "starting_structure": "a calculated one from the Materials Project"}, "ground_state": {"method": "r²SCAN", "program": "dft", "energy_above_hull_meV_per_atom": 23, "magnetic_order": "ferromagnetic", "kind_of_order_is_decided_in_this_method": false}, "notes_on_the_results": {"notes": ["Every transition is moved up by 0.42 eV, which makes the least direct gap 1.19 eV, as in HSE06. The band gap in HSE06 is 1.07 eV, and without a phonon or the flip of a spin nothing is absorbed between the two.", "The transition across r²SCAN's least direct gap, at Γ, is forbidden or nearly so: its Kane energy 2|p|²/m is under 0.01 eV. The first transition at that point whose mean Kane energy is 1 eV or more lies 1.36 eV higher.", "Direct absorption that is under 1 per μm, but can still matter in a thick piece, begins at the least direct gap of 1.19 eV.", "Some polarisation reaches 1 per μm at 1.75 eV, and at 1.93 eV all of them do, a spread of 0.18 eV. By axis, it is first reached at 1.93 eV along a, 1.85 eV along b and 1.75 eV along c.", "Up to 8 eV, the mean ε₂, smoothed by 0.1 eV, has peaks of 8.7 at 5.7 eV and 8.7 at 6.9 eV.", "Light of 589 nm lies above the direct gap, so the index there is the real part of a complex one, which we haven't tested and which can change fast with the wavelength. The mean index rises by 0.1992 from 656 to 486 nm, for an Abbe number of 10.6, which doesn't count, since the crystal absorbs at or near those wavelengths.", "Sunlight (AM1.5G) offers 44.8 mA/cm² above the band gap of 1.07 eV, of which a film 500 nm thick on a mirror, with no reflection at its front, absorbs 20.2 by direct transitions. With only the radiative loss of a perfect absorber with that gap, a film's efficiency would be 14.1%.", "The remaining notes are on the crystal's structure and ground state.", "The magnetic order is undecided, since the lowest states are too close to rank with confidence.", "The gap depends on the order: in r²SCAN and on the same k-points, another state, with opposed spins and no net moment, has a gap that is 0.09 eV wider.", "Without a U, the gap in r²SCAN of a compound with moments on an open d shell can be several times too narrow."]}, "run_times": {"this_property": ["HSE06 single point with band energies, 2 runs (40 atoms, 10 k-points, bands at 3 k-points, spin-polarised): 93 s to 1.7 min each on 32 vCPUs (AMD EPYC).", "PBEsol+U single point, 6 runs (40 atoms, 4 k-points, spin-polarised): 20 to 27 s each on 4 vCPUs (AMD EPYC), summing to 2.5 min.", "PBEsol+U search for the lowest filling of the orbitals (40 atoms, 4 k-points, spin-polarised, light settings): 3.1 min on 4 vCPUs (AMD EPYC).", "r²SCAN single point with independent-particle optics (40 atoms, 60 k-points, 30-point k-mesh for the optics, 504 bands, k·p interpolation between the k-points, spin-polarised): 5.1 min on 16 vCPUs (AMD EPYC).", "r²SCAN single point with independent-particle optics (40 atoms, 60 k-points, 1 k-point for the optics, 221 empty bands, spin-polarised): 3.3 min on 16 vCPUs (AMD EPYC).", "Together these used 4.3 vCPU-hours."]}}